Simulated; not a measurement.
{"formula": "NaTl2InCl6", "space_group": "I4/m", "property": "Bader charges", "method": {"name": "r²SCAN+rVV10, with Bader's analysis of the density", "program": "our DFT code", "known_error": "In our tests on over 100 crystals, our DFT code's and VASP's mean charges of an element differed by 0.01 e in the median, and by about 0.3 e at most, in perchlorates, where our DFT code's match a calculation with all the electrons."}, "notes": ["A Bader charge is not an oxidation state: in a salt it's usually smaller, and in an alloy it also counts how the atoms share the space.", "Our own script averages the atoms' charges, and gives any maximum of the density on a bond between two like atoms of a non-metal or metalloid to those atoms.", "The values leave out spin–orbit coupling.", "The remaining notes are on the crystal's structure and ground state.", "Without spin–orbit coupling, the gap in r²SCAN+rVV10 of a halide of Tl or Pb is typically about 10% too narrow."], "values": {"mean_charges_e": {"Na": 0.88, "Tl": 0.79, "In": 1.77, "Cl": -0.71}, "mean_basin_volumes_Å3": {"Na": 8.5, "Tl": 32.1, "In": 13.2, "Cl": 30.2}}, "structure": {"cell": {"a": 7.118, "c": 10.543}, "sites": [["Na", "2a", 0, 0, 0], ["Tl", "4d", 0, 0.5, 0.25], ["In", "2b", 0, 0, 0.5], ["Cl", "4e", 0, 0, 0.26], ["Cl", "8h", 0.1982, 0.319, 0]], "relaxed_in": "r²SCAN+rVV10", "starting_structure": "a calculated one from the Open Quantum Materials Database"}, "ground_state": {"method": "r²SCAN+rVV10", "program": "our DFT code", "energy_above_hull_meV_per_atom": 5, "magnetic_order": "none"}, "notes_on_the_results": {"notes": ["The remaining notes are on the crystal's structure and ground state.", "The crystal lies 5 meV per atom above another structure of this formula, one from Alexandria in space group P2_1/c."]}, "run_times": {"this_property": ["Our DFT code, r²SCAN+rVV10 single point with Bader charges (10 atoms, 144 k-points): 21 s on 4 vCPUs (Intel Xeon)."]}}